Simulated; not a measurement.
{"material": "amorphous Al₀.₅Hf₀.₅O₁.₀₇N₀.₄₆ on Si", "family": "amorphous insulators on silicon, germanium and other cubic channels", "design": {"channel": "Si", "host": "Hf", "guest": "Al", "share": 0.5, "nitrogen": 0.3}, "what": "one periodic stack of amorphous Al₀.₅Hf₀.₅O₁.₀₇N₀.₄₆ and Si(001), with two interfaces", "formula": "Al25Hf25N27O63Si88", "method": "A stack is periodic, with two abrupt interfaces on Si(001), and has no native oxide, interlayer, hydrogen or fixed charge. The insulator has just enough extra anions to take the electrons of the faces' cut bonds. The insulator was melted and quenched between the faces by the learned potential PET-MAD, with every mass set to 25 u, under restraints that keep the channel whole, its back bonds free of anions, the anions apart and the film unpolarised. Then r²SCAN relaxed it for up to about eight steps at one k-point, with the channel's inner planes held, and lined up the two sides by the potentials at their atoms. The insulator's edges are medians over 6 cells of the glass alone, which PET-MAD quenched and r²SCAN relaxed. They are from PBE0 with 1/ε∞ of exact exchange, in one snapshot of PET-MAD's zero-point and 300 K vibrations. The channel's edges are HSE06's at r²SCAN's lattice, with the valence edge raised as spin–orbit coupling raises r²SCAN's. The code is our DFT code, but for the channel's lattice and spin–orbit shift and the glass's ε∞, which are VASP's.", "check_against_measurements": {"summary": "This method failed its check, against internal photoemission from one group on 12 channels and photoemission from seven groups on silicon. Between channels, a change in the insulator's conduction edge over the channel's valence edge was 0.68 eV off (root mean square), where 0.5 was allowed and predicting no change gives 0.70. A change of insulator was 0.69 eV off for electrons, against 0.64, and 0.87 for holes, against 0.92. Without silica, both were about twice as far off as predicting no change. Against internal photoemission, the conduction edges of insulators other than silica lay 0.5 eV too low on silicon, on average, and 0.5 eV too high on germanium. Barriers for holes were 0.7 eV too high on average, and Al₂O₃'s and HfO₂'s on silicon 0.9 to 2.3 eV too high. Nine of the alloy channels weren't compared, SiGe among them. The channel's gap, which the barrier for electrons subtracts, is unchecked, as are the density, the permittivity and the bonds.", "properties": {}}, "caveats": ["The potential feels no long-range field, and it sets where the ions near the interface end up, and so the interface's dipole. Melting eight pairs again in r²SCAN moved their mean barriers by up to 0.7 eV, and the standard errors leave that out.", "A stack has a gap if r²SCAN gives it over 0.3 eV at its one k-point. The others are averaged in, and the mean is unsound if they are the majority.", "By our own rule, a cell is partly crystallised if its cations' strongest Bragg peak is over half a perfect crystal's. Glassy ones have 0.15 to 0.4 of it, and some lie between.", "The hybrid's gaps of these glasses can miss those of real films by about 2 eV either way. Silica's is 9.9 eV against a measured 8.9 (Afanas'ev and Stesmans, 2000)."], "against_photoemission": "This very pair wasn't compared. In the check's Al₂Hf₂O₇ on Si, the insulator's conduction edge over the channel's valence edge is 0.76 eV below one group's measured value, and the barrier for holes is 1.77 eV above one group's measured value. Nitrogen moves the valence edge, and this design may miss by another amount.", "this_stack": {"electron_barrier_ev": 1.276, "hole_barrier_ev": 2.378, "r2scan_gap_at_one_k_point_ev": 0.568}, "mean_of_all_stacks": {"electron_barrier_ev": 1.08, "hole_barrier_ev": 2.577, "percent_with_a_gap": 100.0}, "partly_crystallised": false, "strongest_bragg_peak_of_the_cations": 0.218, "mean_atom_of_the_channel_faces": {"bonds_to_insulator_anions": 1.938, "bonds_to_insulator_cations": 0.062, "bonds_along_the_face": 0.0, "share_with_under_four_bonds": 0.062}, "largest_force_left_ev_angstrom": 0.067, "quench_ps": 14.1, "structure_from_learned_potential": {"lattice_angstrom": [[10.88, 0.0, 0.0], [0.0, 10.88, 0.0], [0.0, 0.0, 30.283]], "sites_fractional": [["Si", 0.9628, 0.9434, 0.4538], ["Si", 0.2361, 0.2535, 0.4524], ["Si", 0.0152, 0.5027, 0.4445], ["Si", 0.212, 0.7172, 0.4451], ["Si", 0.5135, 0.0377, 0.4476], ["Si", 0.712, 0.2211, 0.4317], ["Si", 0.536, 0.563, 0.4638], ["Si", 0.7439, 0.7533, 0.4345], ["Si", 0.129, 0.3725, 0.4003], ["Si", 0.3657, 0.134, 0.4044], ["Si", 0.1134, 0.8689, 0.4026], ["Si", 0.3813, 0.6258, 0.4092], ["Si", 0.6163, 0.3977, 0.4092], ["Si", 0.8831, 0.115, 0.4078], ["Si", 0.6122, 0.8877, 0.4004], ["Si", 0.8758, 0.6169, 0.4002], ["Si", 0.9984, 0.246, 0.3598], ["Si", 0.2476, 0.9987, 0.3602], ["Si", 0.9966, 0.7458, 0.3565], ["Si", 0.2584, 0.5013, 0.3601], ["Si", 0.4996, 0.2567, 0.3616], ["Si", 0.7515, 0.0033, 0.3588], ["Si", 0.4937, 0.7505, 0.3594], ["Si", 0.7467, 0.4955, 0.3583], ["Si", 0.125, 0.125, 0.3144], ["Si", 0.375, 0.375, 0.3144], ["Si", 0.125, 0.625, 0.3144], ["Si", 0.375, 0.875, 0.3144], ["Si", 0.625, 0.125, 0.3144], ["Si", 0.875, 0.375, 0.3144], ["Si", 0.625, 0.625, 0.3144], ["Si", 0.875, 0.875, 0.3144], ["Si", 0.0, 0.0, 0.2694], ["Si", 0.25, 0.25, 0.2694], ["Si", 0.0, 0.5, 0.2694], ["Si", 0.25, 0.75, 0.2694], ["Si", 0.5, 0.0, 0.2694], ["Si", 0.75, 0.25, 0.2694], ["Si", 0.5, 0.5, 0.2694], ["Si", 0.75, 0.75, 0.2694], ["Si", 0.125, 0.375, 0.2245], ["Si", 0.375, 0.125, 0.2245], ["Si", 0.125, 0.875, 0.2245], ["Si", 0.375, 0.625, 0.2245], ["Si", 0.625, 0.375, 0.2245], ["Si", 0.875, 0.125, 0.2245], ["Si", 0.625, 0.875, 0.2245], ["Si", 0.875, 0.625, 0.2245], ["Si", 0.0, 0.25, 0.1796], ["Si", 0.25, 0.0, 0.1796], ["Si", 0.0, 0.75, 0.1796], ["Si", 0.25, 0.5, 0.1796], ["Si", 0.5, 0.25, 0.1796], ["Si", 0.75, 0.0, 0.1796], ["Si", 0.5, 0.75, 0.1796], ["Si", 0.75, 0.5, 0.1796], ["Si", 0.125, 0.125, 0.1347], ["Si", 0.375, 0.375, 0.1347], ["Si", 0.125, 0.625, 0.1347], ["Si", 0.375, 0.875, 0.1347], ["Si", 0.625, 0.125, 0.1347], ["Si", 0.875, 0.375, 0.1347], ["Si", 0.625, 0.625, 0.1347], ["Si", 0.875, 0.875, 0.1347], ["Si", 0.0021, 0.9973, 0.0898], ["Si", 0.2538, 0.2512, 0.0857], ["Si", 0.0037, 0.4961, 0.0888], ["Si", 0.2527, 0.7509, 0.0877], ["Si", 0.4962, 0.0035, 0.0859], ["Si", 0.751, 0.2495, 0.0883], ["Si", 0.501, 0.5032, 0.0896], ["Si", 0.7411, 0.7561, 0.0905], ["Si", 0.1323, 0.382, 0.0387], ["Si", 0.3823, 0.1311, 0.0359], ["Si", 0.1329, 0.8818, 0.0429], ["Si", 0.3816, 0.6287, 0.042], ["Si", 0.6332, 0.3869, 0.0448], ["Si", 0.8731, 0.1153, 0.0443], ["Si", 0.6175, 0.8748, 0.0403], ["Si", 0.8702, 0.6273, 0.0512], ["Si", 0.0121, 0.2301, 0.0025], ["Si", 0.2223, 0.0299, 0.9915], ["Si", 0.9908, 0.753, 0.0086], ["Si", 0.2953, 0.4854, 0.993], ["Si", 0.5094, 0.2821, 0.9952], ["Si", 0.7741, 0.9624, 0.997], ["Si", 0.5129, 0.7347, 0.9905], ["Si", 0.7341, 0.5395, 0.9993], ["Hf", 0.2575, 0.7393, 0.556], ["Hf", 0.753, 0.1645, 0.8242], ["O", 0.7275, 0.9803, 0.9444], ["O", 0.0822, 0.8346, 0.674], ["Al", 0.5169, 0.2516, 0.5948], ["Hf", 0.3339, 0.4104, 0.542], ["O", 0.5245, 0.1721, 0.6473], ["O", 0.1572, 0.361, 0.6382], ["O", 0.3554, 0.2648, 0.587], ["Hf", 0.4983, 0.8379, 0.696], ["O", 0.355, 0.2561, 0.6927], ["O", 0.3251, 0.345, 0.4801], ["O", 0.8124, 0.5772, 0.7217], ["O", 0.5936, 0.9083, 0.6372], ["O", 0.659, 0.8132, 0.7492], ["O", 0.8868, 0.9632, 0.5842], ["Hf", 0.1853, 0.5328, 0.8014], ["Al", 0.6225, 0.0595, 0.6235], ["Hf", 0.0104, 0.2466, 0.7563], ["O", 0.9346, 0.2467, 0.6867], ["O", 0.7617, 0.1435, 0.63], ["N", 0.6605, 0.2638, 0.7171], ["O", 0.4666, 0.7596, 0.9387], ["Hf", 0.9836, 0.544, 0.9276], ["Al", 0.5177, 0.2011, 0.9021], ["O", 0.4277, 0.9893, 0.4897], ["Al", 0.1118, 0.4814, 0.5964], ["Hf", 0.7985, 0.7038, 0.7698], ["O", 0.3099, 0.4664, 0.8521], ["O", 0.324, 0.5283, 0.6841], ["O", 0.8506, 0.4275, 0.8781], ["O", 0.5306, 0.0142, 0.7257], ["O", 0.2522, 0.9848, 0.9413], ["Hf", 0.2195, 0.779, 0.716], ["Hf", 0.0122, 0.2786, 0.5248], ["O", 0.6258, 0.6358, 0.9829], ["O", 0.8415, 0.1771, 0.8843], ["O", 0.9847, 0.2215, 0.5913], ["N", 0.8356, 0.31, 0.7871], ["O", 0.0509, 0.6542, 0.9733], ["N", 0.1915, 0.698, 0.8308], ["Hf", 0.404, 0.588, 0.6289], ["Al", 0.9146, 0.9845, 0.7745], ["Hf", 0.6933, 0.4104, 0.7549], ["Hf", 0.7768, 0.312, 0.9279], ["O", 0.9459, 0.0962, 0.8174], ["O", 0.7719, 0.051, 0.763], ["O", 0.4367, 0.2276, 0.7677], ["O", 0.4248, 0.7329, 0.5853], ["Al", 0.4743, 0.9664, 0.5467], ["O", 0.8399, 0.8549, 0.4576], ["N", 0.9343, 0.8226, 0.7889], ["Al", 0.5799, 0.7713, 0.6026], ["Hf", 0.3182, 0.8298, 0.8109], ["O", 0.7553, 0.4089, 0.6441], ["O", 0.8602, 0.7411, 0.5381], ["Hf", 0.449, 0.3264, 0.8232], ["Hf", 0.1999, 0.9376, 0.628], ["O", 0.5909, 0.5068, 0.7076], ["O", 0.9262, 0.2814, 0.9622], ["O", 0.3907, 0.372, 0.9819], ["Hf", 0.441, 0.5537, 0.7395], ["O", 0.4905, 0.4447, 0.6025], ["O", 0.2385, 0.9206, 0.7552], ["O", 0.1153, 0.6092, 0.4623], ["N", 0.771, 0.5695, 0.8137], ["N", 0.5565, 0.6844, 0.6562], ["Al", 0.5934, 0.4848, 0.5576], ["Al", 0.7736, 0.2644, 0.6718], ["O", 0.1145, 0.1344, 0.9824], ["O", 0.1526, 0.608, 0.7369], ["O", 0.6189, 0.3229, 0.5519], ["N", 0.0369, 0.9379, 0.5031], ["Al", 0.8634, 0.1162, 0.5851], ["N", 0.0945, 0.7934, 0.5867], ["O", 0.5968, 0.8477, 0.5479], ["Al", 0.5087, 0.187, 0.7117], ["N", 0.6013, 0.262, 0.9495], ["O", 0.1051, 0.4315, 0.9026], ["N", 0.1803, 0.2038, 0.7834], ["O", 0.2929, 0.5556, 0.945], ["O", 0.1274, 0.1815, 0.8838], ["O", 0.447, 0.748, 0.8524], ["O", 0.9666, 0.9483, 0.8887], ["Al", 0.6367, 0.967, 0.7688], ["N", 0.3597, 0.2405, 0.8795], ["O", 0.1304, 0.3577, 0.7222], ["Hf", 0.3988, 0.6087, 0.8951], ["Al", 0.1597, 0.4919, 0.6917], ["Hf", 0.7305, 0.5906, 0.8814], ["Al", 0.8561, 0.6176, 0.578], ["Al", 0.6959, 0.7301, 0.5271], ["O", 0.5568, 0.5308, 0.8885], ["O", 0.4822, 0.0431, 0.9105], ["N", 0.6548, 0.6707, 0.4717], ["N", 0.6236, 0.14, 0.4678], ["O", 0.5419, 0.4643, 0.7887], ["N", 0.6057, 0.2549, 0.8506], ["N", 0.1721, 0.1126, 0.6434], ["Hf", 0.0414, 0.8078, 0.8452], ["Al", 0.8828, 0.4399, 0.8221], ["O", 0.2553, 0.7889, 0.491], ["N", 0.5687, 0.0958, 0.5663], ["N", 0.3301, 0.8428, 0.6654], ["O", 0.318, 0.4363, 0.7672], ["O", 0.0286, 0.0546, 0.7428], ["Hf", 0.5448, 0.8988, 0.8787], ["Al", 0.9887, 0.1052, 0.8738], ["O", 0.9598, 0.4071, 0.481], ["N", 0.6833, 0.6179, 0.5751], ["N", 0.7968, 0.5046, 0.9482], ["N", 0.3983, 0.7356, 0.7486], ["Al", 0.2813, 0.2819, 0.7455], ["Al", 0.1578, 0.0414, 0.7829], ["Hf", 0.8436, 0.8467, 0.9195], ["O", 0.6463, 0.9829, 0.8283], ["O", 0.6916, 0.7751, 0.8871], ["Al", 0.0498, 0.2291, 0.6454], ["O", 0.0355, 0.4399, 0.8059], ["N", 0.2609, 0.5602, 0.5788], ["O", 0.0917, 0.5789, 0.6486], ["N", 0.4825, 0.5163, 0.513], ["Al", 0.2137, 0.3276, 0.8845], ["O", 0.1493, 0.374, 0.5481], ["O", 0.828, 0.1817, 0.5315], ["Al", 0.9667, 0.8619, 0.5518], ["Hf", 0.7207, 0.5749, 0.6629], ["Hf", 0.2162, 0.9949, 0.5042], ["O", 0.4073, 0.9723, 0.8378], ["Al", 0.6648, 0.1806, 0.5262], ["N", 0.1702, 0.9532, 0.8364], ["Al", 0.2818, 0.2388, 0.6406], ["Hf", 0.2852, 0.0593, 0.8825], ["N", 0.9291, 0.688, 0.8884], ["N", 0.144, 0.1712, 0.4886], ["Al", 0.0229, 0.7227, 0.6381], ["N", 0.884, 0.8482, 0.9841], ["O", 0.9653, 0.5056, 0.5732], ["O", 0.8657, 0.6827, 0.633], ["N", 0.2995, 0.9461, 0.5632]]}, "structure_after_r2scan": {"lattice_angstrom": [[10.88, 0.0, 0.0], [0.0, 10.88, 0.0], [0.0, 0.0, 30.283]], "sites_fractional": [["Si", 0.9617, 0.9421, 0.4552], ["Si", 0.2344, 0.2515, 0.4543], ["Si", 0.0145, 0.5045, 0.4462], ["Si", 0.2111, 0.7169, 0.4463], ["Si", 0.5123, 0.036, 0.4489], ["Si", 0.7111, 0.2207, 0.4331], ["Si", 0.5347, 0.5632, 0.4653], ["Si", 0.7433, 0.7539, 0.4374], ["Si", 0.128, 0.3724, 0.4022], ["Si", 0.364, 0.1323, 0.4058], ["Si", 0.1121, 0.8683, 0.4038], ["Si", 0.3807, 0.6267, 0.4103], ["Si", 0.6183, 0.3997, 0.4108], ["Si", 0.8816, 0.1147, 0.4086], ["Si", 0.6122, 0.8868, 0.4019], ["Si", 0.8742, 0.6184, 0.4021], ["Si", 0.9985, 0.246, 0.3602], ["Si", 0.2469, 0.9978, 0.3606], ["Si", 0.9955, 0.7442, 0.3571], ["Si", 0.2577, 0.5007, 0.3607], ["Si", 0.4994, 0.2563, 0.3623], ["Si", 0.7497, 0.0015, 0.359], ["Si", 0.494, 0.7506, 0.3598], ["Si", 0.7476, 0.4963, 0.3586], ["Si", 0.125, 0.125, 0.3144], ["Si", 0.375, 0.375, 0.3144], ["Si", 0.125, 0.625, 0.3144], ["Si", 0.375, 0.875, 0.3144], ["Si", 0.625, 0.125, 0.3144], ["Si", 0.875, 0.375, 0.3144], ["Si", 0.625, 0.625, 0.3144], ["Si", 0.875, 0.875, 0.3144], ["Si", 0.0, 0.0, 0.2694], ["Si", 0.25, 0.25, 0.2694], ["Si", 0.0, 0.5, 0.2694], ["Si", 0.25, 0.75, 0.2694], ["Si", 0.5, 0.0, 0.2694], ["Si", 0.75, 0.25, 0.2694], ["Si", 0.5, 0.5, 0.2694], ["Si", 0.75, 0.75, 0.2694], ["Si", 0.125, 0.375, 0.2245], ["Si", 0.375, 0.125, 0.2245], ["Si", 0.125, 0.875, 0.2245], ["Si", 0.375, 0.625, 0.2245], ["Si", 0.625, 0.375, 0.2245], ["Si", 0.875, 0.125, 0.2245], ["Si", 0.625, 0.875, 0.2245], ["Si", 0.875, 0.625, 0.2245], ["Si", 0.0, 0.25, 0.1796], ["Si", 0.25, 0.0, 0.1796], ["Si", 0.0, 0.75, 0.1796], ["Si", 0.25, 0.5, 0.1796], ["Si", 0.5, 0.25, 0.1796], ["Si", 0.75, 0.0, 0.1796], ["Si", 0.5, 0.75, 0.1796], ["Si", 0.75, 0.5, 0.1796], ["Si", 0.125, 0.125, 0.1347], ["Si", 0.375, 0.375, 0.1347], ["Si", 0.125, 0.625, 0.1347], ["Si", 0.375, 0.875, 0.1347], ["Si", 0.625, 0.125, 0.1347], ["Si", 0.875, 0.375, 0.1347], ["Si", 0.625, 0.625, 0.1347], ["Si", 0.875, 0.875, 0.1347], ["Si", 0.0037, 0.9956, 0.0905], ["Si", 0.2531, 0.2505, 0.0861], ["Si", 0.0045, 0.4953, 0.0899], ["Si", 0.2519, 0.7509, 0.089], ["Si", 0.4959, 0.0028, 0.0871], ["Si", 0.7519, 0.2478, 0.0898], ["Si", 0.5024, 0.5011, 0.0908], ["Si", 0.7412, 0.7555, 0.0914], ["Si", 0.1289, 0.3809, 0.0395], ["Si", 0.3821, 0.1292, 0.0373], ["Si", 0.1333, 0.8794, 0.0432], ["Si", 0.3786, 0.6253, 0.0451], ["Si", 0.6361, 0.384, 0.0465], ["Si", 0.8725, 0.1138, 0.0466], ["Si", 0.6172, 0.8748, 0.042], ["Si", 0.8713, 0.6258, 0.0532], ["Si", 0.008, 0.2282, 0.0046], ["Si", 0.2219, 0.0301, 0.9938], ["Si", 0.9893, 0.7517, 0.0103], ["Si", 0.2927, 0.4817, 0.9966], ["Si", 0.5092, 0.2797, 0.9982], ["Si", 0.7758, 0.9624, 0.0003], ["Si", 0.5129, 0.728, 0.9962], ["Si", 0.7369, 0.5361, 0.0022], ["Hf", 0.2572, 0.7393, 0.557], ["Hf", 0.7528, 0.1684, 0.8242], ["O", 0.7313, 0.9884, 0.9485], ["O", 0.0776, 0.8345, 0.6759], ["Al", 0.517, 0.2529, 0.5962], ["Hf", 0.3332, 0.409, 0.5434], ["O", 0.5271, 0.1752, 0.6491], ["O", 0.1563, 0.3609, 0.641], ["O", 0.3551, 0.2655, 0.5897], ["Hf", 0.4937, 0.8382, 0.6975], ["O", 0.3542, 0.2534, 0.695], ["O", 0.3252, 0.3392, 0.4831], ["O", 0.8064, 0.5731, 0.7223], ["O", 0.5899, 0.9103, 0.6395], ["O", 0.655, 0.8126, 0.7512], ["O", 0.8969, 0.9649, 0.5872], ["Hf", 0.1836, 0.5314, 0.8022], ["Al", 0.6214, 0.0601, 0.6249], ["Hf", 0.011, 0.2502, 0.7586], ["O", 0.9343, 0.2486, 0.6892], ["O", 0.763, 0.1391, 0.6322], ["N", 0.6613, 0.2618, 0.7197], ["O", 0.4609, 0.7472, 0.9453], ["Hf", 0.9817, 0.5439, 0.9291], ["Al", 0.5166, 0.2005, 0.9037], ["O", 0.4291, 0.987, 0.4916], ["Al", 0.1108, 0.4803, 0.598], ["Hf", 0.798, 0.7048, 0.769], ["O", 0.3058, 0.4633, 0.8536], ["O", 0.3236, 0.5267, 0.6855], ["O", 0.8477, 0.4332, 0.8794], ["O", 0.5281, 0.0151, 0.7269], ["O", 0.2521, 0.9875, 0.9432], ["Hf", 0.2137, 0.7775, 0.7175], ["Hf", 0.0112, 0.2795, 0.526], ["O", 0.6272, 0.6325, 0.9891], ["O", 0.8408, 0.1819, 0.8846], ["O", 0.9834, 0.2235, 0.5934], ["N", 0.8346, 0.314, 0.7888], ["O", 0.0487, 0.6506, 0.9758], ["N", 0.1825, 0.6975, 0.8308], ["Hf", 0.4007, 0.5868, 0.6297], ["Al", 0.9141, 0.9869, 0.7744], ["Hf", 0.6947, 0.4136, 0.7539], ["Hf", 0.7726, 0.3125, 0.9288], ["O", 0.9419, 0.0958, 0.8185], ["O", 0.7714, 0.052, 0.7632], ["O", 0.4379, 0.2277, 0.7699], ["O", 0.4218, 0.735, 0.5875], ["Al", 0.4729, 0.9663, 0.5483], ["O", 0.8379, 0.855, 0.4618], ["N", 0.9317, 0.8247, 0.7893], ["Al", 0.5759, 0.7732, 0.605], ["Hf", 0.3126, 0.8275, 0.8125], ["O", 0.7525, 0.4047, 0.6464], ["O", 0.8581, 0.7428, 0.5415], ["Hf", 0.4489, 0.3282, 0.825], ["Hf", 0.1966, 0.9376, 0.6293], ["O", 0.587, 0.504, 0.7072], ["O", 0.9181, 0.2752, 0.9647], ["O", 0.3896, 0.3691, 0.9871], ["Hf", 0.4401, 0.5522, 0.7403], ["O", 0.4905, 0.4454, 0.6041], ["O", 0.2338, 0.919, 0.7566], ["O", 0.1147, 0.6098, 0.4652], ["N", 0.7736, 0.5783, 0.8155], ["N", 0.5518, 0.6855, 0.6582], ["Al", 0.5931, 0.4842, 0.5586], ["Al", 0.7729, 0.2607, 0.6736], ["O", 0.1126, 0.133, 0.9858], ["O", 0.1498, 0.6045, 0.738], ["O", 0.6192, 0.3226, 0.5539], ["N", 0.0384, 0.9366, 0.5043], ["Al", 0.8644, 0.1163, 0.5866], ["N", 0.0947, 0.7906, 0.5885], ["O", 0.5969, 0.8481, 0.5511], ["Al", 0.5086, 0.1878, 0.7131], ["N", 0.5986, 0.261, 0.9519], ["O", 0.1027, 0.4296, 0.9053], ["N", 0.1818, 0.2056, 0.7875], ["O", 0.2909, 0.5481, 0.9481], ["O", 0.1262, 0.1816, 0.8855], ["O", 0.4361, 0.7512, 0.8575], ["O", 0.9648, 0.952, 0.8905], ["Al", 0.6366, 0.9684, 0.7684], ["N", 0.359, 0.241, 0.8821], ["O", 0.133, 0.3579, 0.725], ["Hf", 0.4017, 0.6103, 0.9008], ["Al", 0.16, 0.4893, 0.6924], ["Hf", 0.7316, 0.5963, 0.8832], ["Al", 0.8553, 0.6182, 0.5801], ["Al", 0.6946, 0.7305, 0.5298], ["O", 0.5587, 0.5327, 0.8918], ["O", 0.4818, 0.0413, 0.9116], ["N", 0.6549, 0.67, 0.4748], ["N", 0.6218, 0.1398, 0.4692], ["O", 0.5458, 0.4643, 0.7895], ["N", 0.6053, 0.2548, 0.853], ["N", 0.1709, 0.1122, 0.6459], ["Hf", 0.0357, 0.8089, 0.8459], ["Al", 0.8806, 0.444, 0.8235], ["O", 0.2567, 0.7871, 0.4924], ["N", 0.5665, 0.0968, 0.5684], ["N", 0.3251, 0.8438, 0.6677], ["O", 0.3208, 0.4356, 0.7694], ["O", 0.0303, 0.0597, 0.7447], ["Hf", 0.5426, 0.9032, 0.8769], ["Al", 0.9862, 0.1079, 0.8746], ["O", 0.9598, 0.4119, 0.4841], ["N", 0.682, 0.6169, 0.5785], ["N", 0.7966, 0.5026, 0.9509], ["N", 0.3936, 0.7329, 0.7509], ["Al", 0.2822, 0.2808, 0.7478], ["Al", 0.1585, 0.0423, 0.7843], ["Hf", 0.8408, 0.8533, 0.9214], ["O", 0.6435, 0.9848, 0.828], ["O", 0.6858, 0.7799, 0.8908], ["Al", 0.0482, 0.2285, 0.6472], ["O", 0.0342, 0.4388, 0.8082], ["N", 0.2597, 0.56, 0.581], ["O", 0.0928, 0.5795, 0.6504], ["N", 0.4807, 0.5175, 0.5151], ["Al", 0.2125, 0.3299, 0.8847], ["O", 0.1483, 0.3735, 0.5508], ["O", 0.8262, 0.1803, 0.5335], ["Al", 0.9688, 0.8617, 0.5531], ["Hf", 0.7154, 0.5723, 0.662], ["Hf", 0.2171, 0.9955, 0.504], ["O", 0.4024, 0.9739, 0.8379], ["Al", 0.6629, 0.18, 0.5275], ["N", 0.1666, 0.9521, 0.8381], ["Al", 0.2812, 0.238, 0.6425], ["Hf", 0.2826, 0.0609, 0.8838], ["N", 0.9242, 0.6933, 0.8919], ["N", 0.1424, 0.1715, 0.4917], ["Al", 0.0221, 0.7217, 0.6394], ["N", 0.8826, 0.8476, 0.9865], ["O", 0.9632, 0.5053, 0.5765], ["O", 0.8649, 0.6805, 0.6357], ["N", 0.2967, 0.9461, 0.5645]]}, "definitions": "The barrier for holes is the channel's valence edge less the insulator's, and that for electrons is the insulator's conduction edge less the channel's. By our own rule, the glass's valence edge passes over one filled level for every 20 anions, which in oxides usually puts it 0.2 to 0.7 eV under the highest, and with nitrogen can put it further. Its conduction edge passes over up to as many empty levels that are spread over fewer than ten atoms.", "run_times": ["r²SCAN and HSE06 on the channel's crystal in our DFT code (8 atoms): 26 s on 16 vCPUs (Intel Xeon).", "melt, quench and vibrations of the glass with PET-MAD, 6 runs (111 atoms): 2,237 to 5,123 s each on 4 vCPUs (AMD EPYC).", "r²SCAN relaxation of the glass in our DFT code, 6 runs (111 atoms): 168 to 415 s each on 16 vCPUs (AMD EPYC, Intel Xeon).", "levels of the glass in our DFT code, once with HSE06 and twice with dielectric-dependent PBE0, 6 runs (111 atoms): 306 to 1,129 s each on 16 vCPUs (AMD EPYC, Intel Xeon).", "melt and quench of the insulator on the channel with PET-MAD, 10 runs (228 atoms): 511 to 2,838 s each on 16 vCPUs (AMD EPYC, Intel Xeon).", "r²SCAN relaxation of the stack in our DFT code, 10 runs (228 atoms): 135 to 395 s each on 16 vCPUs (AMD EPYC, Intel Xeon)."]}